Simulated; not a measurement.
{"formula": "Li2Mn3I8", "space_group": "R-3m", "property": "band gap", "method": {"name": "HSE06, without phonons or spin–orbit coupling, but for the values that name the coupling", "program": "dft", "known_error": "We have no test on such magnets, and in our tests on 44 magnetic insulators of 3d metals HSE06 missed the measured gap by 0.7 eV on average."}, "notes": ["Whether the gap is direct is judged in the zone of the magnetic cell, which is twice as large as the crystal's primitive cell and folds its bands.", "Excitations within a partly filled d shell can absorb light far below this gap.", "That is with the moments along c, and is only an estimate, since a magnet's band edges may be other states in the two methods.", "The remaining notes are on the crystal's structure and ground state.", "r²SCAN+U+rVV10 can choose the wrong magnetic order, or give one to a crystal that really has none."], "caution": "The crystal's structure or ground state is in some doubt; see the notes after the results.", "structure": {"cell": {"a": 8.297, "c": 22.064}, "sites": [["Li", "6c", 0, 0, 0.3191], ["Mn", "9d", 0.5, 0, 0.5], ["I", "6c", 0, 0, 0.092], ["I", "18h", 0.1645, 0.8355, 0.2431]], "relaxed_in": "r²SCAN+U+rVV10 (U = 1.7 eV on Mn)", "starting_structure": "a calculated one, made by putting other elements into a structure from the Materials Project or the Crystallography Open Database and relaxing it with the learned potential PET-OMat"}, "values": {"band_gap_eV": 3.49, "gap_type": "direct", "least_direct_gap_eV": 3.49, "band_gap_with_spin_orbit_eV": 3.18, "sizes_of_the_largest_moments_within_atomic_spheres_μB": {"Mn": 4.63}}, "ground_state": {"method": "r²SCAN+U+rVV10", "program": "dft", "energy_above_hull_meV_per_atom": 52, "band_gap_eV": 3.01, "band_gap_with_spin_orbit_eV": 2.7, "magnetic_order": "antiferromagnetic"}, "notes_on_the_results": {"notes": ["The gap with spin–orbit coupling is HSE06's, less the 0.31 eV that the coupling takes from the gap in r²SCAN+U+rVV10 on this structure.", "The remaining notes are on the crystal's structure and ground state.", "The ground state's band edges weren't searched for again with spin–orbit coupling, so its gap with that may be too wide."]}, "run_times": {"this_property": ["HSE06 single point with band energies (26 atoms, 4 k-points, bands at 2 k-points, spin-polarised): 53 s on 32 vCPUs (Intel Xeon).", "PBEsol+U single point (26 atoms, 4 k-points, spin-polarised): 12 s on 4 vCPUs (Intel Xeon).", "HSE06 single point (26 atoms, 4 k-points, spin-polarised): 27 s on 16 vCPUs (Intel Xeon).", "Together these used 36 vCPU-minutes."]}}